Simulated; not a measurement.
{"material": "amorphous Lu₀.₆Zr₀.₄O₁.₇ on GaN", "family": "amorphous insulators on GaN and silicon carbide", "design": {"channel": "GaN", "host": "Lu", "guest": "Zr", "share": 0.4, "nitrogen": 0}, "what": "one periodic stack of amorphous Lu₀.₆Zr₀.₄O₁.₇ and GaN(0001), with two interfaces", "formula": "Ga120Lu24Zr16H18N120O77", "method": "Quenched from the melt with the learned potential PET-MAD, and partly relaxed in r²SCAN with the channel's inner planes held. The barriers use this stack's line-up, HSE06 edges for the channel, and dielectric-dependent PBE0 edges for the vibrating glass. The channel is two mirrored halves, whose backs are capped with hydrogen and face each other across a gap.", "check_against_measurements": {"summary": "Barriers for holes were compared with 18 photoemission values from three groups, mostly of simple oxides on GaN. A change of insulator within one group's values was 0.63 eV off, against 1.03 eV for predicting no change, but among the metal oxides alone it was hardly better than predicting no change. Barriers for electrons failed the same check (1.6 eV off, no better than no change), and oxynitrides, the interface's own dipole and the other properties are unchecked.", "properties": {"barrier for holes": {"bar": "missed, with an error in a change of 0.63 eV, where 0.5 was allowed and predicting no change gives 1.03", "least_change_taken_as_resolved": "0.65 eV"}}, "failed": {"barrier for electrons": "an error in a change of 1.63 eV, against a bar of 0.50 and 1.60 for predicting no change"}}, "known_limit": "Against 12 measured cases on GaN and SiC, ten of this method's conduction edges were within about 0.8 eV, as often high as low. MgO's was about 3 eV too low, and that of an oxide of Al and Ti 1.5 eV too high. So a change in the barrier for electrons between insulators was no better than predicting none.", "caveats": ["By our own rule, a cell is partly crystallised if its cations' strongest Bragg peak is over half a perfect crystal's. Glassy ones have 0.15 to 0.4 of it, and some lie between.", "The hybrid's gaps of these glasses can miss those of real films by about 2 eV either way. Silica's is 9.9 eV against a measured 8.9 (Afanas'ev and Stesmans, 2000), and MgO's barriers on GaN are 2.3 eV for holes and 0.1 for electrons, against a measured 1.2 and 2.8 (Supardan and colleagues, 2019)."], "quench_ps": 13.8, "partly_crystallised": false, "strongest_bragg_peak_of_the_cations": 0.434, "barriers_ev": {"electrons": 1.074, "holes": 1.531}, "r2scan_gap_at_one_k_point_ev": 2.218, "largest_force_left_ev_angstrom": 0.233, "structure_from_learned_potential": {"lattice_angstrom": [[9.567, 5.524, 0.0], [-9.567, 5.524, 0.0], [0.0, 0.0, 44.965]], "sites_fractional": [["Ga", 0.0003, 0.4929, 0.6225], ["Ga", 0.1618, 0.8275, 0.6236], ["Ga", 0.9938, 0.9935, 0.6223], ["Ga", 0.1618, 0.3234, 0.6249], ["Ga", 0.3291, 0.6628, 0.6235], ["Ga", 0.3298, 0.1616, 0.6246], ["Ga", 0.4941, 0.4975, 0.6217], ["Ga", 0.6641, 0.8279, 0.6232], ["Ga", 0.4959, 0.9942, 0.6233], ["Ga", 0.6616, 0.3289, 0.6242], ["Ga", 0.8308, 0.6606, 0.6211], ["Ga", 0.8294, 0.1648, 0.6267], ["N", 0.1646, 0.6632, 0.609], ["N", 0.3291, 0.9952, 0.61], ["N", 0.163, 0.1592, 0.6094], ["N", 0.3244, 0.4941, 0.6096], ["N", 0.4982, 0.8284, 0.6095], ["N", 0.495, 0.3298, 0.6095], ["N", 0.6642, 0.6623, 0.6086], ["N", 0.8279, 0.9981, 0.6104], ["N", 0.6631, 0.1621, 0.6102], ["N", 0.8313, 0.4929, 0.6095], ["N", 0.9978, 0.829, 0.6087], ["N", 0.9965, 0.3247, 0.6097], ["Ga", 0.1666, 0.6664, 0.5659], ["Ga", 0.3328, 0.9997, 0.5664], ["Ga", 0.1668, 0.1663, 0.5663], ["Ga", 0.3313, 0.499, 0.5662], ["Ga", 0.4998, 0.8328, 0.5661], ["Ga", 0.4994, 0.3324, 0.5662], ["Ga", 0.6663, 0.6663, 0.5655], ["Ga", 0.8325, 0.0006, 0.5666], ["Ga", 0.667, 0.1663, 0.5667], ["Ga", 0.833, 0.4984, 0.566], ["Ga", 0.0005, 0.8333, 0.5656], ["Ga", 0.9995, 0.3314, 0.5665], ["N", 0.0, 0.5, 0.552], ["N", 0.1667, 0.8333, 0.552], ["N", 0.0, 0.0, 0.552], ["N", 0.1667, 0.3333, 0.552], ["N", 0.3333, 0.6667, 0.552], ["N", 0.3333, 0.1667, 0.552], ["N", 0.5, 0.5, 0.552], ["N", 0.6667, 0.8333, 0.552], ["N", 0.5, 0.0, 0.552], ["N", 0.6667, 0.3333, 0.552], ["N", 0.8333, 0.6667, 0.552], ["N", 0.8333, 0.1667, 0.552], ["Ga", 0.0, 0.5, 0.5085], ["Ga", 0.1667, 0.8333, 0.5085], ["Ga", 0.0, 0.0, 0.5085], ["Ga", 0.1667, 0.3333, 0.5085], ["Ga", 0.3333, 0.6667, 0.5085], ["Ga", 0.3333, 0.1667, 0.5085], ["Ga", 0.5, 0.5, 0.5085], ["Ga", 0.6667, 0.8333, 0.5085], ["Ga", 0.5, 0.0, 0.5085], ["Ga", 0.6667, 0.3333, 0.5085], ["Ga", 0.8333, 0.6667, 0.5085], ["Ga", 0.8333, 0.1667, 0.5085], ["N", 0.1667, 0.6667, 0.4942], ["N", 0.3333, 1.0, 0.4942], ["N", 0.1667, 0.1667, 0.4942], ["N", 0.3333, 0.5, 0.4942], ["N", 0.5, 0.8333, 0.4942], ["N", 0.5, 0.3333, 0.4942], ["N", 0.6667, 0.6667, 0.4942], ["N", 0.8333, 1.0, 0.4942], ["N", 0.6667, 0.1667, 0.4942], ["N", 0.8333, 0.5, 0.4942], ["N", 0.0, 0.8333, 0.4942], ["N", 1.0, 0.3333, 0.4942], ["Ga", 0.1667, 0.6667, 0.4507], ["Ga", 0.3333, 1.0, 0.4507], ["Ga", 0.1667, 0.1667, 0.4507], ["Ga", 0.3333, 0.5, 0.4507], ["Ga", 0.5, 0.8333, 0.4507], ["Ga", 0.5, 0.3333, 0.4507], ["Ga", 0.6667, 0.6667, 0.4507], ["Ga", 0.8333, 1.0, 0.4507], ["Ga", 0.6667, 0.1667, 0.4507], ["Ga", 0.8333, 0.5, 0.4507], ["Ga", 0.0, 0.8333, 0.4507], ["Ga", 1.0, 0.3333, 0.4507], ["N", 0.0, 0.5, 0.4365], ["N", 0.1667, 0.8333, 0.4365], ["N", 0.0, 0.0, 0.4365], ["N", 0.1667, 0.3333, 0.4365], ["N", 0.3333, 0.6667, 0.4365], ["N", 0.3333, 0.1667, 0.4365], ["N", 0.5, 0.5, 0.4365], ["N", 0.6667, 0.8333, 0.4365], ["N", 0.5, 0.0, 0.4365], ["N", 0.6667, 0.3333, 0.4365], ["N", 0.8333, 0.6667, 0.4365], ["N", 0.8333, 0.1667, 0.4365], ["Ga", 0.0, 0.5, 0.3929], ["Ga", 0.1667, 0.8333, 0.3929], ["Ga", 0.0, 0.0, 0.3929], ["Ga", 0.1667, 0.3333, 0.3929], ["Ga", 0.3333, 0.6667, 0.3929], ["Ga", 0.3333, 0.1667, 0.3929], ["Ga", 0.5, 0.5, 0.3929], ["Ga", 0.6667, 0.8333, 0.3929], ["Ga", 0.5, 0.0, 0.3929], ["Ga", 0.6667, 0.3333, 0.3929], ["Ga", 0.8333, 0.6667, 0.3929], ["Ga", 0.8333, 0.1667, 0.3929], ["N", 0.1667, 0.6667, 0.3787], ["N", 0.3333, 1.0, 0.3787], ["N", 0.1667, 0.1667, 0.3787], ["N", 0.3333, 0.5, 0.3787], ["N", 0.5, 0.8333, 0.3787], ["N", 0.5, 0.3333, 0.3787], ["N", 0.6667, 0.6667, 0.3787], ["N", 0.8333, 1.0, 0.3787], ["N", 0.6667, 0.1667, 0.3787], ["N", 0.8333, 0.5, 0.3787], ["N", 0.0, 0.8333, 0.3787], ["N", 1.0, 0.3333, 0.3787], ["H", 0.3333, 1.0, 0.356], ["H", 0.1667, 0.1667, 0.356], ["H", 0.3333, 0.5, 0.356], ["H", 0.5, 0.8333, 0.356], ["H", 0.6667, 0.6667, 0.356], ["H", 0.6667, 0.1667, 0.356], ["H", 0.8333, 0.5, 0.356], ["H", 0.0, 0.8333, 0.356], ["H", 1.0, 0.3333, 0.356], ["Ga", 0.0023, 0.501, 0.9995], ["Ga", 0.1705, 0.8354, 0.9996], ["Ga", 0.0123, 0.0055, 0.9997], ["Ga", 0.172, 0.3353, 0.9998], ["Ga", 0.3372, 0.6661, 0.0009], ["Ga", 0.3421, 0.177, 0.0008], ["Ga", 0.5087, 0.51, 0.9984], ["Ga", 0.6784, 0.8374, 0.0009], ["Ga", 0.5042, 0.9984, 0.001], ["Ga", 0.67, 0.337, 0.9989], ["Ga", 0.8404, 0.669, 0.0011], ["Ga", 0.8356, 0.1682, 0.9998], ["N", 0.1691, 0.6677, 0.0138], ["N", 0.338, 0.0039, 0.0133], ["N", 0.173, 0.1716, 0.0149], ["N", 0.3371, 0.5009, 0.0143], ["N", 0.5064, 0.8325, 0.0144], ["N", 0.5085, 0.3425, 0.0141], ["N", 0.6746, 0.6703, 0.0149], ["N", 0.8436, 0.0061, 0.014], ["N", 0.669, 0.1692, 0.0141], ["N", 0.8372, 0.5, 0.0141], ["N", 0.0066, 0.8363, 0.0148], ["N", 0.0043, 0.336, 0.0136], ["Ga", 0.1667, 0.6667, 0.0575], ["Ga", 0.3337, 0.0005, 0.0574], ["Ga", 0.1671, 0.1672, 0.0579], ["Ga", 0.3339, 0.4996, 0.0576], ["Ga", 0.5009, 0.833, 0.0579], ["Ga", 0.5017, 0.3353, 0.0574], ["Ga", 0.6672, 0.6666, 0.0578], ["Ga", 0.8351, 0.001, 0.0575], ["Ga", 0.6672, 0.1676, 0.0575], ["Ga", 0.8337, 0.4996, 0.0576], ["Ga", 0.0009, 0.8339, 0.0578], ["Ga", 0.0008, 0.3338, 0.0573], ["N", 0.0, 0.5, 0.072], ["N", 0.1667, 0.8333, 0.072], ["N", 0.0, 0.0, 0.072], ["N", 0.1667, 0.3333, 0.072], ["N", 0.3333, 0.6667, 0.072], ["N", 0.3333, 0.1667, 0.072], ["N", 0.5, 0.5, 0.072], ["N", 0.6667, 0.8333, 0.072], ["N", 0.5, 0.0, 0.072], ["N", 0.6667, 0.3333, 0.072], ["N", 0.8333, 0.6667, 0.072], ["N", 0.8333, 0.1667, 0.072], ["Ga", 0.0, 0.5, 0.1155], ["Ga", 0.1667, 0.8333, 0.1155], ["Ga", 0.0, 0.0, 0.1155], ["Ga", 0.1667, 0.3333, 0.1155], ["Ga", 0.3333, 0.6667, 0.1155], ["Ga", 0.3333, 0.1667, 0.1155], ["Ga", 0.5, 0.5, 0.1155], ["Ga", 0.6667, 0.8333, 0.1155], ["Ga", 0.5, 0.0, 0.1155], ["Ga", 0.6667, 0.3333, 0.1155], ["Ga", 0.8333, 0.6667, 0.1155], ["Ga", 0.8333, 0.1667, 0.1155], ["N", 0.1667, 0.6667, 0.1298], ["N", 0.3333, 1.0, 0.1298], ["N", 0.1667, 0.1667, 0.1298], ["N", 0.3333, 0.5, 0.1298], ["N", 0.5, 0.8333, 0.1298], ["N", 0.5, 0.3333, 0.1298], ["N", 0.6667, 0.6667, 0.1298], ["N", 0.8333, 1.0, 0.1298], ["N", 0.6667, 0.1667, 0.1298], ["N", 0.8333, 0.5, 0.1298], ["N", 0.0, 0.8333, 0.1298], ["N", 1.0, 0.3333, 0.1298], ["Ga", 0.1667, 0.6667, 0.1733], ["Ga", 0.3333, 1.0, 0.1733], ["Ga", 0.1667, 0.1667, 0.1733], ["Ga", 0.3333, 0.5, 0.1733], ["Ga", 0.5, 0.8333, 0.1733], ["Ga", 0.5, 0.3333, 0.1733], ["Ga", 0.6667, 0.6667, 0.1733], ["Ga", 0.8333, 1.0, 0.1733], ["Ga", 0.6667, 0.1667, 0.1733], ["Ga", 0.8333, 0.5, 0.1733], ["Ga", 0.0, 0.8333, 0.1733], ["Ga", 1.0, 0.3333, 0.1733], ["N", 0.0, 0.5, 0.1875], ["N", 0.1667, 0.8333, 0.1875], ["N", 0.0, 0.0, 0.1875], ["N", 0.1667, 0.3333, 0.1875], ["N", 0.3333, 0.6667, 0.1875], ["N", 0.3333, 0.1667, 0.1875], ["N", 0.5, 0.5, 0.1875], ["N", 0.6667, 0.8333, 0.1875], ["N", 0.5, 0.0, 0.1875], ["N", 0.6667, 0.3333, 0.1875], ["N", 0.8333, 0.6667, 0.1875], ["N", 0.8333, 0.1667, 0.1875], ["Ga", 0.0, 0.5, 0.231], ["Ga", 0.1667, 0.8333, 0.231], ["Ga", 0.0, 0.0, 0.231], ["Ga", 0.1667, 0.3333, 0.231], ["Ga", 0.3333, 0.6667, 0.231], ["Ga", 0.3333, 0.1667, 0.231], ["Ga", 0.5, 0.5, 0.231], ["Ga", 0.6667, 0.8333, 0.231], ["Ga", 0.5, 0.0, 0.231], ["Ga", 0.6667, 0.3333, 0.231], ["Ga", 0.8333, 0.6667, 0.231], ["Ga", 0.8333, 0.1667, 0.231], ["N", 0.1667, 0.6667, 0.2453], ["N", 0.3333, 1.0, 0.2453], ["N", 0.1667, 0.1667, 0.2453], ["N", 0.3333, 0.5, 0.2453], ["N", 0.5, 0.8333, 0.2453], ["N", 0.5, 0.3333, 0.2453], ["N", 0.6667, 0.6667, 0.2453], ["N", 0.8333, 1.0, 0.2453], ["N", 0.6667, 0.1667, 0.2453], ["N", 0.8333, 0.5, 0.2453], ["N", 0.0, 0.8333, 0.2453], ["N", 1.0, 0.3333, 0.2453], ["H", 0.3333, 1.0, 0.268], ["H", 0.1667, 0.1667, 0.268], ["H", 0.3333, 0.5, 0.268], ["H", 0.5, 0.8333, 0.268], ["H", 0.6667, 0.6667, 0.268], ["H", 0.6667, 0.1667, 0.268], ["H", 0.8333, 0.5, 0.268], ["H", 0.0, 0.8333, 0.268], ["H", 1.0, 0.3333, 0.268], ["O", 0.1407, 0.2831, 0.6653], ["O", 0.8224, 0.179, 0.668], ["O", 0.9443, 0.1205, 0.8425], ["Lu", 0.4383, 0.1514, 0.7517], ["O", 0.1719, 0.9385, 0.7809], ["Zr", 0.0313, 0.3016, 0.8175], ["O", 0.6429, 0.9753, 0.8325], ["O", 0.4627, 0.0066, 0.7845], ["Lu", 0.3656, 0.3731, 0.9337], ["O", 0.293, 0.7142, 0.7805], ["O", 0.3752, 0.2409, 0.785], ["O", 0.2577, 0.1879, 0.9022], ["Lu", 0.8643, 0.4916, 0.8222], ["O", 0.0349, 0.9298, 0.9002], ["Lu", 0.1381, 0.1162, 0.6915], ["O", 0.0313, 0.1887, 0.7262], ["Lu", 0.1559, 0.5894, 0.867], ["O", 0.3488, 0.2054, 0.9604], ["Lu", 0.8316, 0.2453, 0.7632], ["O", 0.8167, 0.2665, 0.8121], ["Zr", 0.3205, 0.8338, 0.6913], ["O", 0.7104, 0.0733, 0.7327], ["O", 0.8588, 0.6732, 0.9604], ["O", 0.8412, 0.6631, 0.6624], ["O", 0.5254, 0.6022, 0.8335], ["O", 0.3354, 0.6752, 0.9595], ["O", 0.971, 0.4032, 0.8516], ["Lu", 0.5125, 0.9, 0.7526], ["O", 0.3668, 0.0515, 0.8335], ["O", 0.7056, 0.8475, 0.9599], ["O", 0.075, 0.9556, 0.8422], ["O", 0.6611, 0.5295, 0.7787], ["O", 0.3475, 0.6848, 0.6649], ["Zr", 0.9588, 0.7612, 0.8673], ["Lu", 0.9956, 0.789, 0.7557], ["Lu", 0.1275, 0.5716, 0.7513], ["O", 0.1686, 0.3348, 0.9578], ["O", 0.9911, 0.9263, 0.7198], ["O", 0.5076, 0.5367, 0.9585], ["Lu", 0.2572, 0.8466, 0.8116], ["O", 0.4828, 0.9807, 0.6646], ["Zr", 0.4943, 0.6629, 0.6905], ["O", 0.5789, 0.7898, 0.7845], ["O", 0.2156, 0.477, 0.8291], ["O", 0.7993, 0.8271, 0.8526], ["Lu", 0.8616, 0.9964, 0.7438], ["Lu", 0.4995, 0.4204, 0.8103], ["O", 0.3513, 0.757, 0.8411], ["Lu", 0.4495, 0.2239, 0.8732], ["Zr", 0.6173, 0.6597, 0.7578], ["Zr", 0.2253, 0.3283, 0.7523], ["O", 0.5247, 0.9881, 0.9603], ["O", 0.0658, 0.6916, 0.8373], ["Lu", 0.6373, 0.1501, 0.6914], ["Lu", 0.8167, 0.1905, 0.8732], ["O", 0.1842, 0.8337, 0.9578], ["O", 0.2033, 0.4598, 0.7247], ["Lu", 0.8313, 0.5174, 0.9291], ["Zr", 0.6355, 0.1573, 0.9341], ["O", 0.2702, 0.2358, 0.8459], ["Lu", 0.0147, 0.332, 0.6925], ["Zr", 0.2114, 0.1006, 0.8113], ["O", 0.031, 0.6565, 0.8987], ["Zr", 0.0898, 0.1061, 0.8757], ["Zr", 0.8324, 0.804, 0.689], ["Lu", 0.7503, 0.4572, 0.7456], ["O", 0.6038, 0.1433, 0.8631], ["O", 0.154, 0.8024, 0.665], ["O", 0.5888, 0.2892, 0.72], ["O", 0.1352, 0.7316, 0.7219], ["O", 0.9874, 0.1877, 0.8999], ["O", 0.6526, 0.2662, 0.7737], ["O", 0.6638, 0.7985, 0.6649], ["O", 0.8348, 0.6502, 0.7207], ["O", 0.9704, 0.9654, 0.6632], ["Lu", 0.2318, 0.0269, 0.9344], ["O", 0.6637, 0.0192, 0.9068], ["O", 0.5146, 0.4327, 0.8915], ["O", 0.4095, 0.7459, 0.7193], ["O", 0.3974, 0.5075, 0.7764], ["O", 0.322, 0.1642, 0.6658], ["O", 0.7893, 0.5925, 0.849], ["O", 0.153, 0.4936, 0.909], ["O", 0.9093, 0.4158, 0.7242], ["O", 0.8484, 0.0797, 0.7848], ["O", 0.306, 0.2345, 0.7252], ["O", 0.0193, 0.4881, 0.6631], ["Zr", 0.3862, 0.6392, 0.8107], ["O", 0.0509, 0.3801, 0.7758], ["Lu", 0.4803, 0.3468, 0.6889], ["Zr", 0.0061, 0.3216, 0.9338], ["O", 0.821, 0.319, 0.9098], ["O", 0.5243, 0.5359, 0.7203], ["O", 0.6033, 0.3312, 0.8312], ["O", 0.3314, 0.7895, 0.9034], ["O", 0.4778, 0.5071, 0.6625], ["Lu", 0.9763, 0.6168, 0.6888], ["Lu", 0.5046, 0.911, 0.8733], ["Lu", 0.5287, 0.8109, 0.9365], ["O", 0.8307, 0.8245, 0.775], ["O", 0.944, 0.5817, 0.7758], ["O", 0.6891, 0.8061, 0.7218], ["O", 0.6378, 0.3175, 0.6645], ["O", 0.1267, 0.2056, 0.7902], ["O", 0.7965, 0.6764, 0.9028], ["Lu", 0.8687, 0.8418, 0.9368], ["O", 0.5544, 0.7428, 0.8924], ["O", 0.4253, 0.9949, 0.7209], ["Zr", 0.6306, 0.6302, 0.8745], ["O", 0.4549, 0.1138, 0.9124], ["Zr", 0.7781, 0.924, 0.8173], ["Zr", 0.5911, 0.1489, 0.8172], ["Zr", 0.1854, 0.6763, 0.9336], ["O", 0.8351, 0.1879, 0.9589], ["O", 0.0041, 0.5036, 0.9564], ["O", 0.6769, 0.3405, 0.957], ["O", 0.044, 0.999, 0.9594]]}, "structure_after_r2scan": {"lattice_angstrom": [[9.567, 5.524, 0.0], [-9.567, 5.524, 0.0], [0.0, 0.0, 44.965]], "sites_fractional": [["Ga", 0.9985, 0.4946, 0.6225], ["Ga", 0.1603, 0.8283, 0.6237], ["Ga", 0.9918, 0.9939, 0.6224], ["Ga", 0.1601, 0.3243, 0.625], ["Ga", 0.3274, 0.6639, 0.6239], ["Ga", 0.3275, 0.1621, 0.6249], ["Ga", 0.4929, 0.4993, 0.6222], ["Ga", 0.6619, 0.8286, 0.6235], ["Ga", 0.4945, 0.9952, 0.6237], ["Ga", 0.6592, 0.3298, 0.6244], ["Ga", 0.8291, 0.6618, 0.6212], ["Ga", 0.8273, 0.1656, 0.6269], ["N", 0.1633, 0.6643, 0.6091], ["N", 0.328, 0.9962, 0.6102], ["N", 0.161, 0.1599, 0.6096], ["N", 0.3232, 0.4953, 0.6099], ["N", 0.4964, 0.8294, 0.6097], ["N", 0.4926, 0.331, 0.6097], ["N", 0.6628, 0.6636, 0.6088], ["N", 0.826, 0.9987, 0.6105], ["N", 0.6614, 0.1632, 0.6104], ["N", 0.8294, 0.4941, 0.6096], ["N", 0.9963, 0.8297, 0.6088], ["N", 0.9949, 0.3259, 0.6099], ["Ga", 0.1666, 0.6666, 0.566], ["Ga", 0.3327, 0.9999, 0.5666], ["Ga", 0.1666, 0.1663, 0.5664], ["Ga", 0.3311, 0.4992, 0.5664], ["Ga", 0.4997, 0.833, 0.5663], ["Ga", 0.499, 0.3327, 0.5664], ["Ga", 0.6661, 0.6665, 0.5656], ["Ga", 0.8321, 0.0007, 0.5667], ["Ga", 0.6667, 0.1663, 0.5669], ["Ga", 0.8327, 0.4986, 0.5661], ["Ga", 0.0004, 0.8334, 0.5657], ["Ga", 0.9993, 0.3316, 0.5667], ["N", 0.0, 0.5, 0.552], ["N", 0.1667, 0.8333, 0.552], ["N", 0.0, 0.0, 0.552], ["N", 0.1667, 0.3333, 0.552], ["N", 0.3333, 0.6667, 0.552], ["N", 0.3333, 0.1667, 0.552], ["N", 0.5, 0.5, 0.552], ["N", 0.6667, 0.8333, 0.552], ["N", 0.5, 0.0, 0.552], ["N", 0.6667, 0.3333, 0.552], ["N", 0.8333, 0.6667, 0.552], ["N", 0.8333, 0.1667, 0.552], ["Ga", 0.0, 0.5, 0.5085], ["Ga", 0.1667, 0.8333, 0.5085], ["Ga", 0.0, 0.0, 0.5085], ["Ga", 0.1667, 0.3333, 0.5085], ["Ga", 0.3333, 0.6667, 0.5085], ["Ga", 0.3333, 0.1667, 0.5085], ["Ga", 0.5, 0.5, 0.5085], ["Ga", 0.6667, 0.8333, 0.5085], ["Ga", 0.5, 0.0, 0.5085], ["Ga", 0.6667, 0.3333, 0.5085], ["Ga", 0.8333, 0.6667, 0.5085], ["Ga", 0.8333, 0.1667, 0.5085], ["N", 0.1667, 0.6667, 0.4942], ["N", 0.3333, 1.0, 0.4942], ["N", 0.1667, 0.1667, 0.4942], ["N", 0.3333, 0.5, 0.4942], ["N", 0.5, 0.8333, 0.4942], ["N", 0.5, 0.3333, 0.4942], ["N", 0.6667, 0.6667, 0.4942], ["N", 0.8333, 1.0, 0.4942], ["N", 0.6667, 0.1667, 0.4942], ["N", 0.8333, 0.5, 0.4942], ["N", 0.0, 0.8333, 0.4942], ["N", 1.0, 0.3333, 0.4942], ["Ga", 0.1667, 0.6667, 0.4507], ["Ga", 0.3333, 1.0, 0.4507], ["Ga", 0.1667, 0.1667, 0.4507], ["Ga", 0.3333, 0.5, 0.4507], ["Ga", 0.5, 0.8333, 0.4507], ["Ga", 0.5, 0.3333, 0.4507], ["Ga", 0.6667, 0.6667, 0.4507], ["Ga", 0.8333, 1.0, 0.4507], ["Ga", 0.6667, 0.1667, 0.4507], ["Ga", 0.8333, 0.5, 0.4507], ["Ga", 0.0, 0.8333, 0.4507], ["Ga", 1.0, 0.3333, 0.4507], ["N", 0.0, 0.5, 0.4365], ["N", 0.1667, 0.8333, 0.4365], ["N", 0.0, 0.0, 0.4365], ["N", 0.1667, 0.3333, 0.4365], ["N", 0.3333, 0.6667, 0.4365], ["N", 0.3333, 0.1667, 0.4365], ["N", 0.5, 0.5, 0.4365], ["N", 0.6667, 0.8333, 0.4365], ["N", 0.5, 0.0, 0.4365], ["N", 0.6667, 0.3333, 0.4365], ["N", 0.8333, 0.6667, 0.4365], ["N", 0.8333, 0.1667, 0.4365], ["Ga", 0.0, 0.5, 0.3929], ["Ga", 0.1667, 0.8333, 0.3929], ["Ga", 0.0, 0.0, 0.3929], ["Ga", 0.1667, 0.3333, 0.3929], ["Ga", 0.3333, 0.6667, 0.3929], ["Ga", 0.3333, 0.1667, 0.3929], ["Ga", 0.5, 0.5, 0.3929], ["Ga", 0.6667, 0.8333, 0.3929], ["Ga", 0.5, 0.0, 0.3929], ["Ga", 0.6667, 0.3333, 0.3929], ["Ga", 0.8333, 0.6667, 0.3929], ["Ga", 0.8333, 0.1667, 0.3929], ["N", 0.1667, 0.6667, 0.3787], ["N", 0.3333, 1.0, 0.3787], ["N", 0.1667, 0.1667, 0.3787], ["N", 0.3333, 0.5, 0.3787], ["N", 0.5, 0.8333, 0.3787], ["N", 0.5, 0.3333, 0.3787], ["N", 0.6667, 0.6667, 0.3787], ["N", 0.8333, 1.0, 0.3787], ["N", 0.6667, 0.1667, 0.3787], ["N", 0.8333, 0.5, 0.3787], ["N", 0.0, 0.8333, 0.3787], ["N", 1.0, 0.3333, 0.3787], ["H", 0.3333, 1.0, 0.356], ["H", 0.1667, 0.1667, 0.356], ["H", 0.3333, 0.5, 0.356], ["H", 0.5, 0.8333, 0.356], ["H", 0.6667, 0.6667, 0.356], ["H", 0.6667, 0.1667, 0.356], ["H", 0.8333, 0.5, 0.356], ["H", 0.0, 0.8333, 0.356], ["H", 1.0, 0.3333, 0.356], ["Ga", 0.0034, 0.5032, 0.9997], ["Ga", 0.171, 0.8367, 0.9996], ["Ga", 0.0085, 0.0042, 0.999], ["Ga", 0.1716, 0.3363, 0.0], ["Ga", 0.3394, 0.6687, 0.001], ["Ga", 0.3406, 0.1769, 0.0004], ["Ga", 0.5085, 0.5086, 0.9994], ["Ga", 0.6764, 0.8388, 0.0019], ["Ga", 0.5054, 0.0022, 0.0013], ["Ga", 0.67, 0.3386, 0.9989], ["Ga", 0.8391, 0.6709, 0.0009], ["Ga", 0.8355, 0.1697, 0.9997], ["N", 0.1707, 0.6695, 0.0138], ["N", 0.3379, 0.0052, 0.0134], ["N", 0.1712, 0.1708, 0.0144], ["N", 0.3373, 0.5022, 0.0144], ["N", 0.5059, 0.8358, 0.0149], ["N", 0.5072, 0.3405, 0.0143], ["N", 0.674, 0.6715, 0.0153], ["N", 0.8433, 0.008, 0.0143], ["N", 0.6703, 0.172, 0.0143], ["N", 0.8376, 0.5021, 0.0139], ["N", 0.0067, 0.8372, 0.0146], ["N", 0.0044, 0.3376, 0.0136], ["Ga", 0.1668, 0.667, 0.0575], ["Ga", 0.3336, 0.0008, 0.0573], ["Ga", 0.1669, 0.167, 0.0576], ["Ga", 0.3339, 0.4999, 0.0576], ["Ga", 0.5008, 0.8335, 0.058], ["Ga", 0.5013, 0.3346, 0.0575], ["Ga", 0.6673, 0.6668, 0.058], ["Ga", 0.8354, 0.0016, 0.0576], ["Ga", 0.6675, 0.168, 0.0575], ["Ga", 0.8335, 0.4999, 0.0574], ["Ga", 0.0009, 0.8341, 0.0576], ["Ga", 0.0007, 0.3339, 0.0573], ["N", 0.0, 0.5, 0.072], ["N", 0.1667, 0.8333, 0.072], ["N", 0.0, 0.0, 0.072], ["N", 0.1667, 0.3333, 0.072], ["N", 0.3333, 0.6667, 0.072], ["N", 0.3333, 0.1667, 0.072], ["N", 0.5, 0.5, 0.072], ["N", 0.6667, 0.8333, 0.072], ["N", 0.5, 0.0, 0.072], ["N", 0.6667, 0.3333, 0.072], ["N", 0.8333, 0.6667, 0.072], ["N", 0.8333, 0.1667, 0.072], ["Ga", 0.0, 0.5, 0.1155], ["Ga", 0.1667, 0.8333, 0.1155], ["Ga", 0.0, 0.0, 0.1155], ["Ga", 0.1667, 0.3333, 0.1155], ["Ga", 0.3333, 0.6667, 0.1155], ["Ga", 0.3333, 0.1667, 0.1155], ["Ga", 0.5, 0.5, 0.1155], ["Ga", 0.6667, 0.8333, 0.1155], ["Ga", 0.5, 0.0, 0.1155], ["Ga", 0.6667, 0.3333, 0.1155], ["Ga", 0.8333, 0.6667, 0.1155], ["Ga", 0.8333, 0.1667, 0.1155], ["N", 0.1667, 0.6667, 0.1298], ["N", 0.3333, 1.0, 0.1298], ["N", 0.1667, 0.1667, 0.1298], ["N", 0.3333, 0.5, 0.1298], ["N", 0.5, 0.8333, 0.1298], ["N", 0.5, 0.3333, 0.1298], ["N", 0.6667, 0.6667, 0.1298], ["N", 0.8333, 1.0, 0.1298], ["N", 0.6667, 0.1667, 0.1298], ["N", 0.8333, 0.5, 0.1298], ["N", 0.0, 0.8333, 0.1298], ["N", 1.0, 0.3333, 0.1298], ["Ga", 0.1667, 0.6667, 0.1733], ["Ga", 0.3333, 1.0, 0.1733], ["Ga", 0.1667, 0.1667, 0.1733], ["Ga", 0.3333, 0.5, 0.1733], ["Ga", 0.5, 0.8333, 0.1733], ["Ga", 0.5, 0.3333, 0.1733], ["Ga", 0.6667, 0.6667, 0.1733], ["Ga", 0.8333, 1.0, 0.1733], ["Ga", 0.6667, 0.1667, 0.1733], ["Ga", 0.8333, 0.5, 0.1733], ["Ga", 0.0, 0.8333, 0.1733], ["Ga", 1.0, 0.3333, 0.1733], ["N", 0.0, 0.5, 0.1875], ["N", 0.1667, 0.8333, 0.1875], ["N", 0.0, 0.0, 0.1875], ["N", 0.1667, 0.3333, 0.1875], ["N", 0.3333, 0.6667, 0.1875], ["N", 0.3333, 0.1667, 0.1875], ["N", 0.5, 0.5, 0.1875], ["N", 0.6667, 0.8333, 0.1875], ["N", 0.5, 0.0, 0.1875], ["N", 0.6667, 0.3333, 0.1875], ["N", 0.8333, 0.6667, 0.1875], ["N", 0.8333, 0.1667, 0.1875], ["Ga", 0.0, 0.5, 0.231], ["Ga", 0.1667, 0.8333, 0.231], ["Ga", 0.0, 0.0, 0.231], ["Ga", 0.1667, 0.3333, 0.231], ["Ga", 0.3333, 0.6667, 0.231], ["Ga", 0.3333, 0.1667, 0.231], ["Ga", 0.5, 0.5, 0.231], ["Ga", 0.6667, 0.8333, 0.231], ["Ga", 0.5, 0.0, 0.231], ["Ga", 0.6667, 0.3333, 0.231], ["Ga", 0.8333, 0.6667, 0.231], ["Ga", 0.8333, 0.1667, 0.231], ["N", 0.1667, 0.6667, 0.2453], ["N", 0.3333, 1.0, 0.2453], ["N", 0.1667, 0.1667, 0.2453], ["N", 0.3333, 0.5, 0.2453], ["N", 0.5, 0.8333, 0.2453], ["N", 0.5, 0.3333, 0.2453], ["N", 0.6667, 0.6667, 0.2453], ["N", 0.8333, 1.0, 0.2453], ["N", 0.6667, 0.1667, 0.2453], ["N", 0.8333, 0.5, 0.2453], ["N", 0.0, 0.8333, 0.2453], ["N", 1.0, 0.3333, 0.2453], ["H", 0.3333, 1.0, 0.268], ["H", 0.1667, 0.1667, 0.268], ["H", 0.3333, 0.5, 0.268], ["H", 0.5, 0.8333, 0.268], ["H", 0.6667, 0.6667, 0.268], ["H", 0.6667, 0.1667, 0.268], ["H", 0.8333, 0.5, 0.268], ["H", 0.0, 0.8333, 0.268], ["H", 1.0, 0.3333, 0.268], ["O", 0.1372, 0.2877, 0.6655], ["O", 0.8179, 0.1815, 0.6682], ["O", 0.9569, 0.1298, 0.8411], ["Lu", 0.4373, 0.1592, 0.7519], ["O", 0.1648, 0.9438, 0.782], ["Zr", 0.0305, 0.3134, 0.8171], ["O", 0.6502, 0.9999, 0.8363], ["O", 0.4586, 0.0178, 0.7857], ["Lu", 0.3624, 0.3744, 0.9336], ["O", 0.293, 0.7278, 0.7816], ["O", 0.3655, 0.2393, 0.7851], ["O", 0.2571, 0.1894, 0.9009], ["Lu", 0.8676, 0.5016, 0.8214], ["O", 0.0264, 0.9317, 0.9001], ["Lu", 0.1319, 0.1197, 0.6917], ["O", 0.0233, 0.1962, 0.7267], ["Lu", 0.1586, 0.5925, 0.8673], ["O", 0.3408, 0.1986, 0.9596], ["Lu", 0.8339, 0.253, 0.7621], ["O", 0.8224, 0.2797, 0.8111], ["Zr", 0.3164, 0.8391, 0.6914], ["O", 0.7023, 0.0754, 0.7333], ["O", 0.8523, 0.6729, 0.9602], ["O", 0.8366, 0.6662, 0.6625], ["O", 0.5213, 0.6101, 0.8354], ["O", 0.3442, 0.6823, 0.9598], ["O", 0.9721, 0.408, 0.852], ["Lu", 0.503, 0.9046, 0.7538], ["O", 0.3872, 0.0449, 0.8399], ["O", 0.699, 0.8516, 0.9617], ["O", 0.0935, 0.9625, 0.8433], ["O", 0.6469, 0.5285, 0.7785], ["O", 0.3428, 0.6881, 0.6653], ["Zr", 0.9656, 0.7656, 0.8671], ["Lu", 0.9914, 0.7957, 0.7556], ["Lu", 0.1316, 0.586, 0.7515], ["O", 0.1674, 0.337, 0.9582], ["O", 0.9847, 0.9316, 0.7199], ["O", 0.5093, 0.5212, 0.9596], ["Lu", 0.2576, 0.8605, 0.8133], ["O", 0.4807, 0.9844, 0.6651], ["Zr", 0.4874, 0.6655, 0.6913], ["O", 0.577, 0.8001, 0.7865], ["O", 0.2168, 0.4849, 0.8296], ["O", 0.8082, 0.8382, 0.851], ["Lu", 0.8526, 0.9986, 0.7437], ["Lu", 0.4766, 0.4197, 0.8115], ["O", 0.3525, 0.7679, 0.8428], ["Lu", 0.4524, 0.2366, 0.8726], ["Zr", 0.6082, 0.6623, 0.7587], ["Zr", 0.2232, 0.3416, 0.7507], ["O", 0.5299, 0.0035, 0.9605], ["O", 0.0671, 0.6935, 0.8372], ["Lu", 0.6334, 0.1541, 0.6917], ["Lu", 0.8172, 0.1912, 0.8725], ["O", 0.1874, 0.8361, 0.9578], ["O", 0.2003, 0.4702, 0.7233], ["Lu", 0.8399, 0.5212, 0.9296], ["Zr", 0.6366, 0.1651, 0.9334], ["O", 0.2859, 0.2468, 0.8429], ["Lu", 0.0098, 0.3377, 0.6922], ["Zr", 0.1943, 0.109, 0.8091], ["O", 0.0488, 0.6707, 0.8988], ["Zr", 0.0877, 0.1065, 0.8756], ["Zr", 0.8261, 0.8069, 0.6889], ["Lu", 0.7458, 0.4645, 0.7457], ["O", 0.6287, 0.1912, 0.8639], ["O", 0.1502, 0.8055, 0.6651], ["O", 0.5857, 0.2966, 0.7201], ["O", 0.1301, 0.7402, 0.7222], ["O", 0.9872, 0.1878, 0.8999], ["O", 0.6542, 0.2716, 0.7733], ["O", 0.6586, 0.8013, 0.6652], ["O", 0.8286, 0.6555, 0.7207], ["O", 0.9662, 0.9677, 0.6633], ["Lu", 0.2148, 0.021, 0.934], ["O", 0.6551, 0.0252, 0.9049], ["O", 0.5148, 0.4377, 0.8921], ["O", 0.4026, 0.7508, 0.7201], ["O", 0.3894, 0.5162, 0.7772], ["O", 0.3156, 0.1646, 0.6661], ["O", 0.7946, 0.6012, 0.8484], ["O", 0.1582, 0.4959, 0.9094], ["O", 0.9058, 0.4223, 0.724], ["O", 0.8428, 0.0839, 0.7851], ["O", 0.2996, 0.2393, 0.7252], ["O", 0.0125, 0.4921, 0.6632], ["Zr", 0.3869, 0.6531, 0.8124], ["O", 0.0546, 0.3931, 0.7752], ["Lu", 0.4732, 0.3488, 0.6889], ["Zr", 0.0062, 0.3231, 0.9334], ["O", 0.8287, 0.3237, 0.9105], ["O", 0.5085, 0.5359, 0.7215], ["O", 0.5968, 0.3423, 0.8288], ["O", 0.3473, 0.7893, 0.9042], ["O", 0.4779, 0.5128, 0.6629], ["Lu", 0.9714, 0.6211, 0.6891], ["Lu", 0.4799, 0.9572, 0.8735], ["Lu", 0.5337, 0.828, 0.9349], ["O", 0.8247, 0.8277, 0.7749], ["O", 0.9418, 0.5895, 0.7753], ["O", 0.6805, 0.8063, 0.722], ["O", 0.6309, 0.3178, 0.6645], ["O", 0.1206, 0.2159, 0.7885], ["O", 0.8099, 0.6685, 0.9018], ["Lu", 0.8444, 0.8307, 0.935], ["O", 0.616, 0.7494, 0.9027], ["O", 0.4177, 0.9993, 0.7214], ["Zr", 0.6404, 0.6312, 0.8745], ["O", 0.4476, 0.0989, 0.9087], ["Zr", 0.7697, 0.9313, 0.8177], ["Zr", 0.5983, 0.166, 0.8171], ["Zr", 0.1933, 0.6797, 0.9339], ["O", 0.835, 0.1925, 0.959], ["O", 0.0101, 0.5095, 0.9567], ["O", 0.6775, 0.3434, 0.957], ["O", 0.0281, 0.9904, 0.9586]]}, "definitions": "The barrier for holes is the channel's valence edge less the insulator's, and that for electrons is the insulator's conduction edge less the channel's. By our own rule, the glass's valence edge passes over one filled level for every 20 anions, which in oxides usually puts it 0.2 to 0.7 eV under the highest, and with nitrogen can put it further. Its conduction edge passes over up to as many empty levels that are spread over fewer than ten atoms.", "run_times": ["r²SCAN and HSE06 on the channel's crystal (4 atoms): 11 s on 16 vCPUs (Intel Xeon).", "melt, quench and vibrations of the glass with PET-MAD, 6 runs (100 atoms): 1,894 to 2,668 s each on 4 vCPUs (AMD EPYC).", "r²SCAN relaxation of the glass in the DFT code, 6 runs (100 atoms): 216 to 602 s each on 16 vCPUs (AMD EPYC).", "levels of the glass in the DFT code, once with HSE06 and twice with dielectric-dependent PBE0, 6 runs (100 atoms): 391 to 844 s each on 16 vCPUs (AMD EPYC, Intel Xeon).", "melt and quench of the insulator on the channel with PET-MAD, 10 runs (285 atoms): 1,438 to 1,776 s each on 16 vCPUs (AMD EPYC).", "r²SCAN relaxation of the stack in the DFT code, 10 runs (375 atoms): 479 to 1,778 s each on 16 vCPUs (AMD EPYC, Intel Xeon)."]}